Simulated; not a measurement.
{"material": "amorphous Hf₀.₇B₀.₃O₁.₈₅ on 4H-SiC", "family": "amorphous insulators on GaN and silicon carbide", "design": {"channel": "4H-SiC", "host": "Hf", "guest": "B", "share": 0.3, "nitrogen": 0}, "what": "band alignment of amorphous Hf₀.₇B₀.₃O₁.₈₅ on 4H-SiC(0001)", "method": "The line-up is the mean of 10 stacks in r²SCAN, and the insulator's edges are the median of 6 vibrating cells in dielectric-dependent PBE0. All were quenched with the learned potential PET-MAD. The channel's edges are HSE06's, with spin–orbit coupling. The code is our DFT code, but for the channel's lattice and spin–orbit shift and the permittivity, which are VASP's. The interfaces are abrupt, with no interlayer. A stack has a gap if r²SCAN gives it over 0.3 eV at its one k-point. The others are averaged in, and the barriers are unsound if they are the majority. The optical permittivity is from r²SCAN in VASP.", "check_against_measurements": {"summary": "Barriers for holes were compared with 18 photoemission values from three groups, mostly of simple oxides on GaN. A change of insulator within one group's values was 0.63 eV off, against 1.03 eV for predicting no change, but among the metal oxides alone it was hardly better than predicting no change. Barriers for electrons failed the same check (1.6 eV off, no better than no change), and oxynitrides, the interface's own dipole and the other properties are unchecked.", "properties": {"barrier for holes": {"bar": "missed, with an error in a change of 0.63 eV, where 0.5 was allowed and predicting no change gives 1.03", "least_change_taken_as_resolved": "0.65 eV"}}, "failed": {"barrier for electrons": "an error in a change of 1.63 eV, against a bar of 0.50 and 1.60 for predicting no change"}}, "known_limit": "Against 12 measured cases on GaN and SiC, ten of this method's conduction edges were within about 0.8 eV, as often high as low. MgO's was about 3 eV too low, and that of an oxide of Al and Ti 1.5 eV too high. So a change in the barrier for electrons between insulators was no better than predicting none.", "caveats": ["By our own rule, a cell is partly crystallised if its cations' strongest Bragg peak is over half a perfect crystal's. Glassy ones have 0.15 to 0.4 of it, and some lie between.", "The hybrid's gaps of these glasses can miss those of real films by about 2 eV either way. Silica's is 9.9 eV against a measured 8.9 (Afanas'ev and Stesmans, 2000), and MgO's barriers on GaN are 2.3 eV for holes and 0.1 for electrons, against a measured 1.2 and 2.8 (Supardan and colleagues, 2019)."], "against_photoemission": "This very pair wasn't compared. In the check's HfO₂ on 4H-SiC, the insulator's conduction edge over the channel's valence edge is 0.23 eV above one group's measured value, and the barrier for holes is 0.57 eV above one group's measured value. This design may miss by another amount.", "percent_of_stacks_with_a_gap": 100.0, "channel_gap_ev": 3.137, "values": {"electron_barrier_ev": 1.217, "hole_barrier_ev": 2.457, "insulator_gap_ev": 6.811, "density_g_cm3": 7.058, "optical_permittivity": 3.53}, "standard_errors_of_sampling": {"electron_barrier_ev": 0.15, "hole_barrier_ev": 0.13, "insulator_gap_ev": 0.164, "density_g_cm3": 0.083, "optical_permittivity": 0.048}, "partly_crystallised_but_counted_with_the_rest": {"stacks": "0 of 10", "cells_of_the_glass": "0 of 6"}, "definitions": "The barrier for holes is the channel's valence edge less the insulator's, and that for electrons is the insulator's conduction edge less the channel's. By our own rule, the glass's valence edge passes over one filled level for every 20 anions, which in oxides usually puts it 0.2 to 0.7 eV under the highest, and with nitrogen can put it further. Its conduction edge passes over up to as many empty levels that are spread over fewer than ten atoms.", "run_times": ["r²SCAN and HSE06 on the channel's crystal in our DFT code (8 atoms): 8 s on 16 vCPUs (Intel Xeon).", "melt, quench and vibrations of the glass with PET-MAD, 6 runs (114 atoms): 2,538 to 2,713 s each on 4 vCPUs (AMD EPYC).", "r²SCAN relaxation of the glass in our DFT code, 6 runs (114 atoms): 170 to 969 s each on 16 vCPUs (AMD EPYC, Intel Xeon).", "levels of the glass in our DFT code, once with HSE06 and twice with dielectric-dependent PBE0, 6 runs (114 atoms): 505 to 909 s each on 16 vCPUs (AMD EPYC, Intel Xeon).", "melt and quench of the insulator on the channel with PET-MAD, 10 runs (277 atoms): 1,124 to 2,209 s each on 16 vCPUs (AMD EPYC, Intel Xeon).", "r²SCAN relaxation of the stack in our DFT code, 10 runs (373 atoms): 252 to 742 s each on 16 vCPUs (Intel Xeon)."]}